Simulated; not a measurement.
{"formula": "Hg2SO4", "space_group": "P2/c", "property": "electronic permittivity and Born charges", "method": {"name": "HSE06 perturbation theory, with the ions held, on the structure from r²SCAN+rVV10", "program": "dft", "known_error": "In our tests of HSE06 on 19 crystals without moments, the electronic permittivity was typically 2% from the measured one, and at worst 35% too low."}, "notes": ["Those differ slightly, which adds to the error of any difference between the runs, and can by itself fail a check.", "The indices and the reflectance, at normal incidence, hold well below the gap and above the vibrations, and the polarisability is by Clausius and Mossotti's relation. A single permittivity is a mean over directions, and the single index and the reflectance follow from the mean electronic permittivity. The principal indices are listed lowest first, and the birefringence is their spread.", "Tensors have x along a and y in the plane of a and b, and a Born tensor is that of the atom at its site's listed position, with a row for each direction of the field. An element's sites are numbered in the structure's order.", "The structure's stability wasn't tested in HSE06.", "The values leave out spin–orbit coupling.", "The remaining notes are on the crystal's structure and ground state.", "The gap in r²SCAN+rVV10 is typically 20 to 30% too narrow, by our tests."], "caution": "Some of these results are doubtful; see the notes after them.", "structure": {"cell": {"a": 6.309, "b": 4.366, "c": 8.332, "beta": 92.38}, "sites": [["Hg", "4g", 0.3089, 0.061, 0.0267], ["S", "2e", 0, 0.4402, 0.25], ["O", "4g", 0.0025, 0.2343, 0.1043], ["O", "4g", 0.1961, 0.3811, 0.7595]], "relaxed_in": "r²SCAN+rVV10", "starting_structure": "a measured one from the Crystallography Open Database"}, "values": {"electronic_permittivity": 3.64, "refractive_index": 1.91, "principal_refractive_indices": [1.787, 1.787, 2.127], "birefringence": 0.34, "reflectance_below_the_gap": 0.097, "electronic_polarisability_Å3_per_formula_unit": 12.8, "electronic_permittivity_tensor": [[4.44, 0, -0.32], [0, 3.19, 0], [-0.32, 0, 3.28]], "born_charges_e": [{"site": "Hg", "mean": 1.75, "tensor": [[2.42, -0.16, -0.02], [-0.29, 1.39, -0.19], [-0.28, 0, 1.44]]}, {"site": "S", "mean": 4.14, "tensor": [[3.53, 0, -1.21], [0, 4.41, 0], [0.02, 0, 4.47]]}, {"site": "O1", "mean": -2.07, "tensor": [[-2.15, 0.38, 0.6], [0.25, -1.79, -1.01], [0.32, -1.12, -2.26]]}, {"site": "O2", "mean": -1.75, "tensor": [[-2.03, 0.95, 0.03], [0.86, -1.81, 0.18], [-0.05, 0.09, -1.42]]}]}, "measured": ["Measured: refractive index 1.81 (at 589 nm, middle principal value).", "Measured: refractive index 2.21 (at 589 nm, greatest principal value).", "Measured: refractive index 1.796 (at 589 nm, least principal value)."], "ground_state": {"method": "r²SCAN+rVV10", "program": "dft", "energy_above_hull_meV_per_atom": 0, "magnetic_order": "none"}, "notes_on_the_results": {"notes": ["The field's k-mesh was a little too coarse. So HSE06's response is corrected by two thirds of the change that r²SCAN shows from that mesh to a converged one, since HSE06's electronic permittivity changed by about that share in our tests. Uncorrected, the mean electronic permittivity is 3.56."]}, "run_times": {"this_property": ["HSE06 single point (14 atoms, 12 k-points): 11 s on 16 vCPUs (AMD EPYC).", "HSE06 DFPT permittivity and Born charges with their ground state (14 atoms, 12 k-points): 5.7 min on 16 vCPUs (AMD EPYC).", "r²SCAN DFPT permittivity and Born charges with their ground state (14 atoms, 12 k-points): 47 s on 4 vCPUs (AMD EPYC).", "r²SCAN DFPT permittivity and Born charges with their ground state (14 atoms, 48 k-points, further k-points of its own for the field's response): 35 s on 16 vCPUs (AMD EPYC).", "Together these used 1.8 vCPU-hours."]}}